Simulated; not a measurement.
{"formula": "LaCd", "space_group": "Pm-3m", "property": "surface energy and work function", "of": {"face": "(1 1 1)", "termination": "half a plane of Cd, with La at 1.13 Å beneath it as cut"}, "method": {"name": "r²SCAN on a slab", "program": "dft", "known_error": "In our r²SCAN tests on four faces of Fe and Ni, work functions were 0.25 to 1.0 eV too low, and Fe's mean surface energy matched measurement; other magnets' are untested."}, "notes": ["The slab was started in the crystal's magnetic order, and no other was tried at the face.", "The surface stress is rough: in our test on one face of a metal, it went from 0.8 to 1.9 N/m with the mesh and the thickness.", "The cut leaves half of one plane on each side, and a face that ends in a whole plane can have very different values.", "The cut breaks 22.4 La–Cd (3.40 Å) and 11.2 La–La (3.93 Å) bonds per nm², for the two new faces together.", "The slab is bare and stoichiometric. A learned potential (PET-OMat) chose its cut and starting positions, from which r²SCAN relaxed it, with its middle held. A reconstruction may have been missed, and no other thickness was tried."], "caution": "The crystal's structure or ground state is in some doubt; see the notes after the results.", "structure": {"cell": {"a": 3.93}, "sites": [["La", "1a", 0, 0, 0], ["Cd", "1b", 0.5, 0.5, 0.5]], "relaxed_in": "r²SCAN", "starting_structure": "a measured one from the Crystallography Open Database", "slab": {"atoms": 28, "thickness_A": 15.9, "surface_cell": {"a": 5.56, "b": 9.63, "gamma": 90.0}}}, "values": {"surface_energy_J_per_m2": 0.91, "work_function_eV": 2.99, "tensile_surface_stress_averaged_over_directions_N_per_m": 0.9, "outer_atoms_move_out_from_slab_middle_A": {"Cd": -0.37}}, "ground_state": {"method": "r²SCAN", "program": "dft", "energy_above_hull_meV_per_atom": 0, "magnetic_order": "ferromagnetic"}, "notes_on_the_results": {"notes": ["Another cut of this face gives 0.93 J/m², as the mean of its two sides.", "The remaining notes are on the crystal's structure and ground state.", "DFT often gives a metal weak moments that the real one lacks, so this one's may not be real."]}, "run_times": {"this_property": ["The learned potential PET-OMat, first guess at the structure, which DFT may not use (2 atoms): 10 s on 4 vCPUs (AMD EPYC).", "The learned potential PET-OMat, screening and relaxations of candidate slabs, 3 runs (at most 96 atoms): from 25 s (1 face) to 40 s (8 faces) on 16 vCPUs (AMD EPYC), summing to 97 s.", "r²SCAN relaxation in a fixed cell, 5 runs (spin-polarised, cell with vacuum): from 24 s (8 atoms, 100 k-points, 3 steps) to 2.2 min (28 atoms, 28 k-points, 4 steps) on 16 vCPUs (AMD EPYC), summing to 4.6 min.", "r²SCAN single point, 4 runs (spin-polarised, cell with vacuum): from 41 s (14 atoms, 100 k-points) to 3.5 min (28 atoms, 60 k-points) on 16 vCPUs (AMD EPYC), summing to 6.2 min.", "r²SCAN single point, 6 runs (spin-polarised): from 20 s (2 atoms, 3,332 k-points) to 2.4 min (4 atoms, 1,740 k-points) on 4 vCPUs (AMD EPYC), summing to 6.8 min.", "Together these used 3.8 vCPU-hours.", "These runs were for 5 cuts of its faces together."]}}